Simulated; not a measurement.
{"formula": "NaMn3I8", "space_group": "R-3m", "property": "relaxed structure and formation energy", "method": {"name": "r²SCAN+U+rVV10 (U = 1.7 eV on Mn)", "program": "dft", "known_error": "On oxides and halides with a U in our tests, it missed measured formation enthalpies by 0.03 eV per atom and volumes by 2% on average. Its competing phases and elements may have used any of our builds. Put on one zero, their energies agreed within 0.13 meV per atom in nine of ten, but about one magnetic run in fifty ended in another state."}, "notes": ["A learned potential took the relaxation's first steps, and DFT finished it. No distortion of lower symmetry was looked for, except any that an order of spins or orbitals brings, so the crystal may be unstable against one.", "The values with spin–orbit coupling rest on a further run, with no atom moved and the spins started along c. All the others leave it out.", "The hull is built from a list of measured and predicted phases of these elements, in the same method. Most of those were relaxed by a learned potential and then loosely by DFT, which in a few left the potential's cell as it was.", "The energies of the metals with a U, and of O₂, F₂ and Cl₂, each have a shift that is fitted to measured formation enthalpies.", "The states at the Fermi level are averaged over about 0.1 eV.", "A label such as I1 counts that element's sites, in the structure's order.", "The formation energy is relative to bcc Na, Mn's fitted energy and solid I₂.", "r²SCAN+U+rVV10 can choose the wrong magnetic order, or give one to a crystal that really has none."], "caution": "Some of these results are doubtful; see the notes after them.", "values": {"formation_energy_eV_per_atom": -0.827, "energy_above_hull_meV_per_atom": 54, "band_gap_eV": 0.0, "states_at_fermi_level_per_eV_per_atom": 0.7, "unenhanced_sommerfeld_coefficient_mJ_per_K2_per_mol_of_atoms": 1.65, "density_g_per_cm3": 4.9, "volume_Å3_per_atom": 33.98, "magnetic_order": "ferromagnetic", "kind_of_order_is_decided_in_this_method": true, "net_moment_μB_per_formula_unit": 14.0, "formation_energy_with_spin_orbit_eV_per_atom": -0.819, "band_gap_with_spin_orbit_eV": 0.0, "states_at_fermi_level_with_spin_orbit_per_eV_per_atom": 0.68, "dimensions_of_bonding": 2, "is_polar": false, "nearest_neighbours_Å": {"Mn–I": 2.88, "Na–I": 3.04}, "neighbours": {"Na": "6 I at 3.04 Å [NaI₆ octahedron]", "Mn": "6 I (4 at 2.88 and 2 at 2.96 Å) [MnI₆ octahedron, angles 87 to 93°]", "I1": "3 Mn at 2.96 Å", "I2": "2 Mn at 2.88 Å and 1 Na at 3.04 Å"}, "lowest_mixture_of_other_formulas": [{"formula": "MnI2", "space_group": "P-3m1", "share_of_atoms": 0.75, "formation_energy_eV_per_atom": -0.848, "structure_is_from": "the Materials Project"}, {"formula": "NaI", "space_group": "Fm-3m", "share_of_atoms": 0.167, "formation_energy_eV_per_atom": -1.472, "structure_is_from": "the Materials Project"}, {"formula": "I2", "share_of_atoms": 0.083}], "energy_above_that_mixture_meV_per_atom": 54}, "structure": {"cell": {"a": 8.361, "c": 20.206}, "sites": [["Na", "3a", 0, 0, 0], ["Mn", "9e", 0.5, 0, 0], ["I", "6c", 0, 0, 0.2489], ["I", "18h", 0.1579, 0.8421, 0.5844]], "relaxed_in": "r²SCAN+U+rVV10 (U = 1.7 eV on Mn)", "before_relaxation": {"source": "a calculated one from the Alexandria database", "space_group": "R-3m", "cell": {"a": 8.407, "c": 22.554}, "sites": [["Na", "3a", 0, 0, 0], ["Mn", "9e", 0.5, 0, 0], ["I", "6c", 0, 0, 0.2579], ["I", "18h", 0.155, 0.845, 0.5942]]}}, "notes_on_the_results": {"notes": ["Through its 6 I, Na shares edges with 6 Mn. Through its 6 I, Mn shares edges with 2 Na and 4 Mn.", "The strongest bonds, judged by their lengths, form layers, and the shortest contact between those is I–I at 4.11 Å.", "Another structure of this formula, one from Alexandria in space group C2/m, is level with the crystal, and has nearly the same volume.", "Occupations of the d shells' natural orbitals, out of 1 for each spin, with U = 1.7 eV on Mn: Mn, majority 1.00 × 3, 0.99, 0.97 and minority 0.13, 0.11, 0.03, 0.02 × 2.", "The electrons with a U may settle in several states, and this is the lowest that a search found in this cell.", "Its Fermi level lies about 0.1 eV below a gap of about 2.7 eV, with 1 hole between them for every 12 atoms.", "The crystal comes out as a metal with its U, which suits insulators: a U favours moments, and an order of charges or orbitals that would open a gap can be missed."]}, "run_times": {"relaxation_and_ground_state": ["The learned potential PET-OMat, first guess at the structure, which DFT may not use (12 atoms): 16 s on 4 vCPUs (AMD EPYC).", "r²SCAN+U+rVV10 single point, 9 runs (12 atoms, spin-polarised): from 6 s (16 k-points, light settings) to 12 s (4×4×4 k-mesh, light settings) on 4 vCPUs (AMD EPYC), summing to 83 s.", "r²SCAN+U+rVV10 single point, 10 runs (spin-polarised, light settings): from 4 s (12 atoms, 50 k-points) to 39 s (24 atoms, 32 k-points) on 16 vCPUs, summing to 2.8 min.", "r²SCAN+U+rVV10 search for the lowest filling of the orbitals, 3 runs (12 atoms, 9 k-points, spin-polarised, light settings): 18 to 59 s each on 4 vCPUs, summing to 99 s.", "r²SCAN+U+rVV10 relaxation, 9 runs (spin-polarised): from 10 s (12 atoms, 98 k-points, 2 steps) to 1.8 min (48 atoms, 25 k-points, 6 steps) on 16 vCPUs, summing to 6.0 min.", "r²SCAN+U+rVV10 single point with band energies, 2 runs (12 atoms, 400 k-points, spin-polarised): 12 s (bands at 3 k-points) and 42 s (bands at 65 k-points) on 16 vCPUs.", "r²SCAN+U+rVV10 single point with density of states (12 atoms, 4×4×4 k-mesh, 8×8×8 k-mesh for the density of states, spin-polarised): 19 s on 16 vCPUs (AMD EPYC).", "r²SCAN+U+rVV10+SOC single point with density of states (12 atoms, 4×4×4 k-mesh, 8×8×8 k-mesh for the density of states): 42 s on 16 vCPUs (AMD EPYC).", "Together these used 3.1 vCPU-hours."]}}